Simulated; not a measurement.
{"formula": "CeNiGa", "space_group": "P-62m", "property": "Bader charges", "method": {"name": "r²SCAN, with Bader's analysis of the density", "program": "our DFT code", "known_error": "In our tests on over 100 crystals, our DFT code's and VASP's mean charges of an element differed by 0.01 e in the median, and by about 0.3 e at most, in perchlorates, where our DFT code's match a calculation with all the electrons."}, "notes": ["Sites are numbered by element in the order of the structure's list, and are given only where an element's atoms differ by 0.05 e or more.", "A Bader charge is not an oxidation state: in a salt it's usually smaller, and in an alloy it also counts how the atoms share the space.", "Our own script averages the atoms' charges, and gives any maximum of the density on a bond between two like atoms of a non-metal or metalloid to those atoms.", "Electrons between the atoms, as in an electride, count as an atom's unless the density has a maximum there.", "The remaining notes are on the crystal's structure and ground state.", "r²SCAN leaves the 4f electron of trivalent Ce at the Fermi level, which can make an insulator a metal. A partly filled 4f shell has several states in r²SCAN, and a calculation can end in one that is up to 0.1 eV per atom above the lowest."], "values": {"mean_charges_e": {"Ce": 1.23, "Ni": -0.88, "Ga": -0.35}, "charges_of_unlike_sites_e": {"Ni1": -0.77, "Ni2": -0.94}, "mean_basin_volumes_Å3": {"Ce": 19.8, "Ni": 16.5, "Ga": 17.5}}, "structure": {"cell": {"a": 6.858, "c": 3.964}, "sites": [["Ce", "3f", 0.4223, 0, 0], ["Ni", "1a", 0, 0, 0], ["Ni", "2d", "1/3", "2/3", 0.5], ["Ga", "3g", 0.7653, 0, 0.5]], "relaxed_in": "r²SCAN", "starting_structure": "a calculated one from the Materials Project"}, "ground_state": {"method": "r²SCAN", "program": "our DFT code", "energy_above_hull_meV_per_atom": 0, "magnetic_order": "none"}, "run_times": {"this_property": ["Our DFT code, r²SCAN single point with Bader charges (9 atoms, 637 k-points): 66 s on 4 vCPUs (AMD EPYC)."]}}